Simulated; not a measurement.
{"formula": "BaCrCoP2", "space_group": "I-4m2", "property": "electric field gradients and quadrupole couplings", "method": {"name": "r²SCAN", "program": "dft", "known_error": "In our tests on 74 crystals, none a known magnet or with a U, 83 quadrupole couplings lay typically 10% from the measured ones, but small ones can be far off, and in four salts with nearly degenerate d orbitals Fe's Mössbauer splittings were mostly 1.6 to 3 times too large."}, "notes": ["The gradients are for atoms at rest. Vzz is the tensor's principal value of largest size. A coupling is the size of eQVzz/h, for the isotope's tabulated quadrupole moment Q (Stone, IAEA, INDC(NDS)-0833, 2021).", "The gradients are those of the magnetic state, whose order, uneven filling of the orbitals or slight distortion can give a site a gradient or an asymmetry that the structure's symmetry forbids. Where it makes a site's atoms differ, the largest is given. An NQR line leaves out the hyperfine field of that order, which would split it.", "The remaining notes are on the crystal's structure and ground state.", "r²SCAN can give a metal moments that are too large, or that the real one lacks, and can choose the wrong order."], "caution": "Some of these results are doubtful; see the notes after them.", "values": {"sites": {"Ba": {"Vzz_1e21_V_per_m2": -9.61, "asymmetry": 0.0, "isotope": "137Ba", "quadrupole_coupling_size_MHz": 54.8, "highest_NQR_line_MHz": 27.4}, "Cr": {"Vzz_1e21_V_per_m2": 2.91, "asymmetry": 0.0, "isotope": "53Cr", "quadrupole_coupling_size_MHz": 10.6, "highest_NQR_line_MHz": 5.28}, "Co": {"Vzz_1e21_V_per_m2": 0.19, "asymmetry": 0.0, "Vzz_axis": "along c", "isotope": "59Co", "quadrupole_coupling_size_MHz": 1.9, "highest_NQR_line_MHz": 0.408}, "P": {"Vzz_1e21_V_per_m2": 2.14, "asymmetry": 0.79}}}, "structure": {"cell": {"a": 3.908, "c": 12.622}, "sites": [["Ba", "2a", 0, 0, 0], ["Cr", "2c", 0, 0.5, 0.25], ["Co", "2d", 0, 0.5, 0.75], ["P", "4e", 0, 0, 0.3455]], "relaxed_in": "r²SCAN", "starting_structure": "a guess, made by putting other elements into another crystal's structure, and relaxing or resizing it with learned potentials"}, "ground_state": {"method": "r²SCAN", "program": "dft", "energy_above_hull_meV_per_atom": 0, "magnetic_order": "ferrimagnetic", "kind_of_order_is_decided_in_this_method": false}, "notes_on_the_results": {"notes": ["By Löwdin's projections, Co's d orbitals hold 7.89 electrons, and dxy + dx²−y² − (dxz + dyz)/2 − dz² is −0.16, with z along the axis of Vzz. These counts move charge from anions to cations, so they compare only between sites with like neighbours, and to about 0.03 electron. A positive imbalance makes Vzz more positive, but uneven p orbitals, which aren't counted, often outweigh it.", "At Ba, Cr and P, a coarser mesh of k-points may change the gradient by up to a quarter, or by 0.04 × 10²¹ V/m² where it is small.", "The remaining notes are on the crystal's structure and ground state.", "The magnetic order is undecided, since the lowest states are too close to rank with confidence."]}, "run_times": {"this_property": ["r²SCAN single point with electric field gradients (5 atoms, 3,969 k-points, spin-polarised): 63 s on 16 vCPUs (AMD EPYC).", "r²SCAN single point with electric field gradients (5 atoms, 1,944 k-points, spin-polarised): 2.1 min on 4 vCPUs (AMD EPYC).", "r²SCAN single point (5 atoms, 1,024 k-points, spin-polarised): 80 s on 4 vCPUs (AMD EPYC).", "Together these used 31 vCPU-minutes."]}}